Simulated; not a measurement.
{"formula": "CoAl", "space_group": "Pm-3m", "property": "dilute substitutional solute", "of": {"solute": "Cu"}, "method": {"name": "r²SCAN supercell, relaxed in a fixed cell and corrected for its strain", "program": "dft", "known_error": "In pure non-magnetic metals, plain r²SCAN missed 22 measured heats of solution by 0.13 eV on average and up to 0.5, 32 changes of volume by 0.6 Å³ and up to 3.8, with transition metals' the worst, and 18 bindings with a vacancy by 0.07 eV and up to 0.2, and all three heats at saturation were 0.3 to 0.7 eV too high; no compound was checked; no magnet was checked in this functional."}, "notes": ["One atom of Cu took the place of one of Co or Al in an antiferromagnetic supercell of 64 atoms that repeats every 9.8 Å, and the atoms were relaxed in the fixed cell. Each of two unlike sites was calculated.", "The remaining notes are on the crystal's structure and ground state.", "r²SCAN can give a metal moments that are too large, or that the real one lacks, and can choose the wrong order."], "caution": "Some of these results are doubtful; see the notes after them.", "values": {"heat_of_solution_from_its_element_eV": null, "heat_of_solution_at_saturation_eV": null, "change_of_volume_Å3_per_solute_atom": null}, "structure": {"cell": {"a": 2.834}, "sites": [["Co", "1a", 0, 0, 0], ["Al", "1b", 0.5, 0.5, 0.5]], "relaxed_in": "r²SCAN", "starting_structure": "a calculated one from the Materials Project"}, "ground_state": {"method": "r²SCAN", "program": "dft", "energy_above_hull_meV_per_atom": 0, "magnetic_order": "antiferromagnetic"}, "notes_on_the_results": {"notes": ["With the Cu on Co, a check fails. It changes the moments of atoms over 5.6 Å away by up to 0.4 μB, so the supercell has left the crystal's magnetic state. So the numbers below are only as calculated, and none counts as a value.", "Its heat of solution on Co is 0.01 eV, counted from fcc Cu (space group Fm-3m). That is for the growth of the host that favours the solute most, with a chemical potential, counted from the element at 0 K, of −0.84 eV for Co, in equilibrium with solid Co₂Al₅ from the Materials Project. The heat would be 0.74 eV on Al, in the growth that favours each. So those differences needn't be site preferences. The Cu prefers the site of Co to that of Al by 1.57 eV where the host is grown poorest in Co, and the site of Al to that of Co by 0.11 eV where it is poorest in Al. At saturation the heat on Co is 0.31 eV, with chemical potentials, counted from the elements at 0 K, of −0.30 eV for Cu and −0.84 eV for Co, in equilibrium with solid CoCuAl₂ from Alexandria. That heat depends on how stable solid CoCuAl₂ really is, for which only a predicted structure was used. The higher the heat at saturation, the less dissolves.", "With the Cu on Co, relaxing moves the nearest atoms: 8 Al by 0.04 Å outwards; 6 Co by 0.01 Å inwards on average. The Cu stays on the site, and as nearest neighbours has 8 Al at 2.50 Å and 6 Co at 2.79 to 2.89 Å. By the cell's stress and the host's bulk modulus, each atom of Cu would swell the crystal by 4.1 Å³, or 36% of a mean atom's volume. The Cu itself has next to no moment. The cell has a net moment of 1.21 μB.", "On Al the Cu would change the volume by −0.8 Å³, and has 8 Co at 2.47 Å and 6 Al at 2.78 to 2.87 Å.", "No site between the atoms was calculated. Each cell was relaxed again after the Cu had been pushed 0.3 Å off its place, so that no symmetry could hold it. That gained no more than 0.02 eV. A lower form may still have been missed. Zero-point motion and the entropy of vibrations are left out.", "The remaining notes are on the crystal's structure and ground state.", "In its magnetic order, a distortion strains the crystal by up to 1.7%, which is averaged out in the structure that is given."]}, "run_times": {"this_property": ["Choice of a supercell: 4 s on 16 vCPUs (AMD EPYC).", "r²SCAN single point, 3 runs (4 atoms, 3,072 k-points, spin-polarised): 14 to 16 s each on 4 vCPUs (AMD EPYC), summing to 46 s.", "r²SCAN single point, 6 runs (64 atoms, spin-polarised): from 32 s (3×3×3 k-mesh) to 2.4 min (192 k-points) on 16 vCPUs (AMD EPYC), summing to 6.2 min.", "r²SCAN relaxation in a fixed cell, 6 runs (64 atoms, 3×3×3 k-mesh, spin-polarised): from 43 s (4 steps) to 3.4 min (5 steps) on 16 vCPUs (AMD EPYC), summing to 10 min.", "Together these used 4.4 vCPU-hours.", "Its runs, timed or not, include those on the perfect crystal, but not any shared ones behind its elements' energies and its competing phases."]}}